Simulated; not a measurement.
{"formula": "LiAc2RuO6", "space_group": "P2_1/c", "property": "relaxed structure and formation energy", "method": {"name": "r²SCAN", "program": "dft", "known_error": "On oxides and halides in our tests, it missed measured formation enthalpies by 0.07 eV per atom and volumes by 1% on average."}, "notes": ["A learned potential took the relaxation's first steps, and DFT finished it. No distortion of lower symmetry was looked for, except any that an order of spins or orbitals brings, so the crystal may be unstable against one.", "The values with spin–orbit coupling rest on a further run, with no atom moved and the spins started along c. All the others leave it out.", "The hull is built from a list of measured and predicted phases of these elements, in the same method. Most of those were relaxed by a learned potential and then loosely by DFT, which in a few left the potential's cell as it was.", "In our tests the cohesive energies of 22 transition metals missed by 0.4 eV per atom on average, and a compound carries its elements' errors in proportion.", "A label such as O1 counts that element's sites, in the structure's order.", "The formation energy is relative to bcc Li, fcc Ac, hcp Ru and O₂ molecules.", "Our list of phases has no other structure of this formula, so none was compared.", "Actinium has no stable isotope, so this crystal is radioactive.", "Its gap is called direct or indirect in the zone of the magnetic cell, which is twice as large as the crystal's primitive cell and folds its bands.", "The magnetic orders were compared without spin–orbit coupling, which is strong on Ru, and can change which is lowest.", "r²SCAN can choose the wrong magnetic order, or give one to a crystal that really has none."], "caution": "Some of these results are doubtful; see the notes after them.", "structure": {"cell": {"a": 5.678, "b": 5.602, "c": 9.76, "beta": 125.5}, "sites": [["Li", "2a", 0, 0, 0], ["Ac", "4e", 0.2517, 0.0091, 0.7494], ["Ru", "2d", 0.5, 0, 0.5], ["O", "4e", 0.2031, 0.0027, 0.2582], ["O", "4e", 0.2773, 0.7322, 0.0291], ["O", "4e", 0.2992, 0.2453, 0.0291]], "relaxed_in": "r²SCAN", "before_relaxation": {"source": "a guess, made by putting other elements into another crystal's structure, and relaxing or resizing it with learned potentials", "space_group": "P2_1/c", "cell": {"a": 5.641, "b": 5.603, "c": 9.695, "beta": 125.48}, "sites": [["Li", "2a", 0, 0, 0], ["Ac", "4e", 0.2531, 0.0233, 0.7495], ["Ru", "2d", 0.5, 0, 0.5], ["O", "4e", 0.1939, 0.0058, 0.2574], ["O", "4e", 0.2687, 0.7201, 0.0339], ["O", "4e", 0.3156, 0.2326, 0.033]]}}, "values": {"formation_energy_eV_per_atom": -2.72, "energy_above_hull_meV_per_atom": 0, "cohesive_energy_eV_per_atom": 5.92, "band_gap_eV": 1.25, "gap_is_direct": false, "least_direct_gap_eV": 1.26, "density_g_per_cm3": 8.65, "volume_Å3_per_atom": 12.64, "magnetic_order": "antiferromagnetic", "kind_of_order_is_decided_in_this_method": true, "net_moment_μB_per_formula_unit": 0.0, "formation_energy_with_spin_orbit_eV_per_atom": -2.715, "band_gap_with_spin_orbit_eV": 1.24, "dimensions_of_bonding": 3, "is_polar": false, "nearest_neighbours_Å": {"Ru–O": 1.95, "Li–O": 2.07, "Ac–O": 2.54}, "neighbours": {"Li": "6 O (4 at 2.07 and 2 at 2.08 Å) [LiO₆ octahedron]", "Ac": "12 O at 2.54 to 3.14 Å [AcO₁₂ cuboctahedron]", "Ru": "6 O at 1.95 Å [RuO₆ octahedron]", "O1": "1 Ru at 1.95 Å, 1 Li at 2.08 Å and 4 Ac at 2.54 to 3.14 Å", "O2": "1 Ru at 1.95 Å, 1 Li at 2.07 Å and 4 Ac at 2.61 to 3.07 Å", "O3": "1 Ru at 1.95 Å, 1 Li at 2.07 Å and 4 Ac at 2.61 to 3.08 Å"}, "shortest_distances_of_other_pairs_Å": {"Li–Ac": 3.39, "Ac–Ru": 3.4, "Ac–Ac": 3.96, "Li–Ru": 3.97}, "lowest_mixture_of_other_formulas": [{"formula": "Ac3RuO7", "space_group": "Cmcm", "share_of_atoms": 0.733, "formation_energy_eV_per_atom": -2.918, "structure_is_by_analogy": true}, {"formula": "Li3RuO4", "space_group": "P2/c", "share_of_atoms": 0.267, "formation_energy_eV_per_atom": -1.808, "structure_is_from": "the Materials Project"}], "energy_above_that_mixture_meV_per_atom": -98}, "notes_on_the_results": {"notes": ["Through its 6 O, Li shares faces with 8 Ac, and corners with 6 Ru. Through its 12 O, Ac shares faces with 4 Li, 6 Ac and 4 Ru, and corners with 12 Ac. Through its 6 O, Ru shares faces with 8 Ac, and corners with 6 Li.", "In its magnetic order, a distortion shifts atoms by up to 0.01 Å, which is averaged out in the structure that is given.", "Without a U, the gap in r²SCAN of a compound with moments on an open d shell can be several times too narrow."]}, "run_times": {"relaxation_and_ground_state": ["The learned potential PET-MAD, first guess at the structure, which DFT may not use (20 atoms): 15 s on 4 vCPUs (AMD EPYC).", "r²SCAN single point, 2 runs (20 atoms): 38 s (72 k-points, light settings) and 71 s (36 k-points, spin-polarised) on 4 vCPUs (Intel Xeon).", "r²SCAN single point, 12 runs (spin-polarised): from 10 s (20 atoms, 72 k-points, light settings) to 84 s (20 atoms, 192 k-points) on 16 vCPUs, summing to 7.0 min.", "r²SCAN relaxation, 4 runs (spin-polarised): from 1.8 min (20 atoms, 72 k-points, 4 steps) to 19 min (40 atoms, 96 k-points, 11 steps) on 16 vCPUs (Intel Xeon), summing to 24 min.", "r²SCAN single point with band energies, 3 runs (40 atoms, spin-polarised): from 40 s (16 k-points, bands at 14 k-points) to 5.2 min (96 k-points, bands at 34 k-points) on 16 vCPUs, summing to 7.6 min.", "r²SCAN+SOC single point with band energies (40 atoms, 16 k-points, bands at 14 k-points): 16 min on 16 vCPUs (Intel Xeon).", "Together these used 15 vCPU-hours."]}}